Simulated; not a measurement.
{"formula": "Ag3AsS4", "space_group": "P-43n", "property": "Pockels effect", "method": {"name": "r²SCAN perturbation theory for χ⁽²⁾, the Raman tensors, the Born charges and the vibrations at Γ, in a clamped cell at 0 K and at low optical frequency", "program": "The DFT code, with our own scripts for combining those by Veithen, Gonze and Ghosez's formula", "known_error": "The error of these figures isn't known, since our tests against measurement counted no such run."}, "notes": ["A direction in square brackets is a lattice vector's.", "The remaining notes are on the crystal's structure and ground state.", "r²SCAN puts Cu's and Ag's filled d levels too high, so such a compound's gap is typically 0.6 to 1.1 eV too narrow, and can close."], "values": {"largest_r_pm_per_V": null, "largest_n3r_pm_per_V": null, "largest_n3r_over_the_permittivity_along_the_field_pm_per_V": null}, "structure": {"cell": {"a": 7.022}, "sites": [["Ag", "6c", 0.25, 0.5, 0], ["As", "2a", 0, 0, 0], ["S", "8e", 0.18, 0.18, 0.18]], "relaxed_in": "r²SCAN", "starting_structure": "a calculated one from the Open Quantum Materials Database"}, "ground_state": {"method": "r²SCAN", "program": "dft", "energy_above_hull_meV_per_atom": 34, "magnetic_order": "none"}, "notes_on_the_results": {"notes": ["This run failed a check, so its figures are only in these notes, as calculated, and aren't given as values. In r²SCAN the least direct gap is only 0.70 eV, just under our limit of 0.7 eV, below which a response of third order depends strongly on the gap, and may not be converged.", "The electrons' response keeps r²SCAN's own gap, which is about 0.7 eV on its k-mesh, though a mesh can miss the band edges. The cell is clamped, as above its acoustic resonances, so the part that a piezoelectric strain adds is left out.", "r in pm/V, with its electrons' and its ions' parts in brackets, and x, y and z along a, b and c: r₄₁ = −2.60 (−0.79, −1.80), and symmetry gives the rest.", "The largest coefficient for any polarisation of the light and direction of the field is 3.00 pm/V, for light polarised along [111] and a field along [111]. The clamped permittivity along that field is 13.7.", "Of that coefficient, taken as positive, the electrons give +0.91 pm/V and the ions +2.08. The ions' largest parts come from the vibrations at 221 cm⁻¹ (+2.03 pm/V, with its kinetic energy 74% on S and 20% on As), 385 cm⁻¹ (−0.48 pm/V, with 70% on S and 30% on As) and 85 cm⁻¹ (+0.45 pm/V, with 42% on S, 36% on Ag and 22% on As).", "The electrons' refractive index n at low frequency is 2.728. A field E changes the refractive index n by −n³rE/2.", "The product n³r reaches 60.8 pm/V, for about the same light and field as r.", "The ratio of n³r to the clamped permittivity along the field reaches 4.44 pm/V, for about the same light and field as r.", "The remaining notes are on the crystal's structure and ground state.", "The crystal lies 34 meV per atom above another structure of this formula, a measured one (COD 1509825) in space group Pmn2_1."]}, "run_times": {"this_property": ["r²SCAN DFPT Raman tensors and χ⁽²⁾ with their ground state (16 atoms, 4×4×4 k-mesh, 8×8×8 k-mesh for the density and further k-points of its own for the field's response): 11 min on 16 vCPUs (Intel Xeon).", "r²SCAN DFPT Γ-point phonons, permittivity and Born charges with their ground state (16 atoms, 108 k-points, further k-points of its own for the field's response): 76 s on 16 vCPUs (Intel Xeon).", "Together these used 3.2 vCPU-hours."]}}